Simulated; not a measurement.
{"step": "acac* → CH3C(O)CHC(CH2)O* + H*", "abbreviations": {"acac": "acetylacetonate, C5H7O2"}, "face": "NiAl(100)", "about": "Part of a network of reactions for the thermal atomic layer deposition of NiAl on itself. The slab was cut from the crystal at rev-vdW-DF2's lattice (a = 2.881 Å), and is 8.6 Å thick, with its lowest 57% of atoms held and Al outermost. In rev-vdW-DF2 its surface energy is 26% above that of the lowest face that was tried, (110), at chemical potentials midway between those of the film's equilibria with its two neighbouring solids. In rev-vdW-DF2's tests of this slab with Cl, CO and an adatom, a finer k-mesh than the energies' moved an energy of adsorption by up to 0.02 eV (1.4%), a wider cell (where the site was the same) by 0.007 eV (0.4%), and more held layers by 0.03 eV (1.9%), where the percentages are of those energies' mean size.", "method": "Plane-wave PAW DFT in our DFT code. rev-vdW-DF2 made the structures and vibrations, from starts that learned potentials proposed, and r²SCAN+rVV10, optB88-vdW and RPBE are single points on those structures. optB88-vdW is close kin to rev-vdW-DF2, so their agreement shows little, and RPBE has no dispersion, so it binds large fragments too weakly. A star marks what is adsorbed. Each fragment is alone in its cell on a clean face, where a film that grows is crowded and rough. Energies are electronic, with no zero-point energy unless they say so. The slab is Al48Ni36, with its lowest 48 atoms held, in a cell of 1.00 nm² by 25 Å, with a dipole correction. Its k-mesh is 2×2 shifted for structures and 3×3 shifted for energies, which are extrapolated from a Gaussian smearing of 0.2 eV. Each energy had a search for lower electronic states. rev-vdW-DF2's also tested for a magnet, and the other methods have spin only where it found one. Wavenumbers are with the slab held still, so by the reduced mass the stretch of a bond to one of its atoms is too low, by up to about half where that atom is much the lighter. Reactants and products are each at their lowest found, and apart, from runs that aren't among those timed here. Atoms count as bonded within 1.22 times the sum of their covalent radii plus 0.1 Å, and hollows of different stacking aren't told apart.", "search": "The learned potential PET-MAD began 18 scans and 40 guesses with the bonds half made, and refined the lowest, which it also tried at 24 other places. Another learned potential climbed from 32 copies of the lowest tops. DFT tried 3 of the lowest paths, and a lower one may exist. Moves between sites and conformers are taken to be faster than the step. One calculator jumped between all these structures, which is the likely cause of any warning on its trajectory's energy.", "known_errors": ["Against 15 barriers of small molecules on Ru, Rh, Ir and NiAl, derived from measurements (three are those of functionals that match molecular beams, one of them RPBE), the mean absolute error was 0.41 eV (46% of the mean size) in rev-vdW-DF2, 0.50 (55%) in r²SCAN+rVV10, 0.35 (39%) in optB88-vdW and 0.16 (18%) in RPBE. On average rev-vdW-DF2 put the 7 from the gas 0.56 eV (77%) too low, the 5 splittings on the surface 0.29 eV (31%) too low and the 3 recombinations 0.28 eV (22%) too high. In rev-vdW-DF2, 29 differences between them of over 0.2 eV (0.87 on average) were 58% off, and 86% had the right sign. So rev-vdW-DF2 missed our pass mark (0.2 eV and 25%, with differences under 50% off and 85% right in sign). RPBE met it. Trends between faces are barely tested. No measured case had a halogen, a precursor or a large ligand, or was on Mo or a silicide.", "A random 162 steps were searched again on PET-MAD alone, about three times as hard and from another seed. In rev-vdW-DF2 its top was over 0.1 eV lower (about 14% of a typical barrier) in 24, and that much higher in 11. Only 10 of the lower ones were converged saddles that lead to the products, and those were at most 0.5 eV lower.", "As a test of the program alone, VASP made r²SCAN+rVV10 single points on the same structures for 1099 steps of smaller fragments without spin. Its barriers differed from our DFT code's by a mean 0.004 eV (0.6% of their mean size), and by at most 0.03."], "outcome": "The top is a saddle that was converged on DFT's forces, with a negative curvature along its mode. DFT relaxations from its two sides gave the structures before and after it. Those could stop at 0.05 eV/Å, so either may be a shelf and no true minimum.", "top_above_the_reactants_eV": {"rev-vdW-DF2": 0.74, "r²SCAN+rVV10": 0.8, "optB88-vdW": 0.78, "RPBE": 0.73, "range": "0.07 eV, 9% of their mean size (0.06 eV without RPBE)"}, "reaction_energy_eV": {"rev-vdW-DF2": -0.83, "r²SCAN+rVV10": -0.97, "optB88-vdW": -0.81, "RPBE": -0.76, "range": "0.21 eV, 25% of their mean size (0.16 eV without RPBE)", "signs": "agree"}, "rates": {"about": "By transition-state theory, at kT/h over the highest in free energy of the top and the two sides, with no tunnelling, diffusion or count of equivalent paths. Where two fragments meet, a constant is per site, and is to be multiplied by both coverages. The adsorbate's atoms vibrate harmonically on a rigid slab, with imaginary modes and those under 50 cm⁻¹ raised to that, which understates the entropy of what is loosely bound.", "°C": [200, 300, 400], "forward": {"rev-vdW-DF2_zero_point_change_to_the_top_eV": -0.14, "rev-vdW-DF2_prefactor_over_the_top_at_300_°C_per_s": "7.1e+12", "log10_rate_constant_per_s": {"rev-vdW-DF2": [6.4, 7.5, 8.4], "r²SCAN+rVV10": [5.8, 7.1, 8.0], "optB88-vdW": [6.0, 7.2, 8.1], "RPBE": [6.5, 7.6, 8.4], "range": [0.7, 0.5, 0.4], "range_without_RPBE": [0.6, 0.4, 0.4]}}, "backward": {"rev-vdW-DF2_zero_point_change_to_the_top_eV": -0.04, "rev-vdW-DF2_prefactor_over_the_top_at_300_°C_per_s": "7.9e+12", "log10_rate_constant_per_s": {"rev-vdW-DF2": [-3.4, -0.5, 1.5], "r²SCAN+rVV10": [-5.5, -2.3, 0.0], "optB88-vdW": [-3.6, -0.7, 1.3], "RPBE": [-2.6, 0.1, 2.1], "range": [2.9, 2.4, 2.1], "range_without_RPBE": [2.1, 1.8, 1.5]}}}, "in_rev-vdW-DF2": {"apart": {"acac*": "C to 1 Al (×3); O to 2 Al (×2)", "CH3C(O)CHC(CH2)O*": "C to 1 Al (×3); O to 2 Al (×2)", "H*": "H to 1 Al"}, "along_the_path": {"before": {"eV_against_the_top_on_the_structures_mesh": -0.71, "parting_C10–H11_Å": 1.1, "bonded": "C to 1 Al (×2); O to 2 Al; O to 1 Al"}, "top": {"eV_against_the_top_on_the_structures_mesh": 0.0, "parting_C10–H11_Å": 1.58, "bonded": "C to 1 Al (×2); O to 2 Al (×2); H to 1 Al"}, "after": {"eV_against_the_top_on_the_structures_mesh": -0.51, "parting_C10–H11_Å": 2.97, "bonded": "C to 1 Al (×2); O to 2 Al (×2); H to 1 Al"}}, "at_the_top": {"bonds_to_the_slab_Å": {"C5–Al(s)": [2.17], "O6–Al(s)": [1.84, 1.95], "C7–Al(s)": [2.1], "H11–Al(s)": [1.78], "O14–Al(s)": [1.89, 2.19]}, "own_bonds_Å": {"C1–C5": 1.52, "C5–O6": 1.49, "C5–C7": 1.54, "C7–C9": 1.47, "C9–C10": 1.39, "C9–O14": 1.38}, "bader_charge_e": -3.33, "bader_charges_e": {"C1": 0.03, "C5": -0.15, "O6": -1.4, "C7": -0.52, "C9": 0.5, "C10": -0.05, "O14": -1.39}, "work_function_eV": {"clean": 4.22, "with_it": 3.92}, "largest_move_of_a_slab_atom_Å": 0.26, "wavenumbers_cm-1": "893i 126 154 165 195 249 267 280 302 316 359 461 475 509 538 581 614 701 726 804 808 900 919 939 962 1000 1056 1080 1103 1217 1246 1345 1376 1421 1430 1495 2905 2967 2979 2994 3048 3140", "structure_Å": "C1 0.00 0.00 3.08; H2 0.79 0.23 3.81; H3 -0.65 -0.79 3.50; H4 -0.62 0.90 2.94; C5 0.60 -0.46 1.76; O6 1.45 0.66 1.26; C7 1.52 -1.68 1.91; H8 1.02 -2.43 2.55; C9 2.94 -1.58 2.28; C10 3.57 -2.59 2.99; H11 3.80 -3.57 1.77; H12 4.63 -2.50 3.22; H13 2.98 -3.22 3.66; O14 3.77 -0.81 1.50; Al(s) -0.82 -0.78 0.14; Al(s) 2.92 0.12 0.10; Al(s) 0.67 1.66 -0.07; Al(s) 1.48 -2.43 -0.06; Al(s) 3.87 -4.01 0.05; Al(s) 5.27 -1.49 0.06"}}, "run_times": ["a search for a fragment's poses with the learned potential PET-MAD (98 atoms): 525 s on 16 vCPUs (Intel Xeon).", "a search for a step's saddles with the learned potential PET-MAD (98 atoms): 786 s on 16 vCPUs (Intel Xeon).", "rev-vdW-DF2 search for a saddle and its ends in our DFT code, with the learned potential PET-MAD choosing the steps (98 atoms): 980 s on 16 vCPUs (Intel Xeon).", "rev-vdW-DF2 relaxation of a slab in our DFT code (84 atoms): 53 s on 16 vCPUs (Intel Xeon).", "rev-vdW-DF2 single point on a slab in our DFT code, with a search for lower electronic states, 3 runs (84 to 98 atoms): 25 to 516 s each on 16 vCPUs (AMD EPYC, Intel Xeon).", "r²SCAN+rVV10 single point on a slab in our DFT code, with a search for lower electronic states, 2 runs (84 to 98 atoms): 214 to 215 s each on 16 vCPUs (Intel Xeon).", "optB88-vdW single point on a slab in our DFT code, with a search for lower electronic states, 2 runs (84 to 98 atoms): 37 to 51 s each on 16 vCPUs (AMD EPYC, Intel Xeon).", "RPBE single point on a slab in our DFT code, with a search for lower electronic states, 2 runs (84 to 98 atoms): 46 to 58 s each on 16 vCPUs (AMD EPYC, Intel Xeon).", "searches for saddles and their ends with a learned potential, and not DFT (98 atoms): 14 s on one shared H100.", "rev-vdW-DF2 force constants of an adsorbate by finite differences in our DFT code, 3 runs (98 atoms): 371 to 1,331 s each on 16 vCPUs (AMD EPYC, Intel Xeon)."]}